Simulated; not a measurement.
{"formula": "Ti3Rh5", "space_group": "Pbam", "property": "vacancy", "of": {"defect": "Ti vacancy", "site": ["Ti", "2a", 0, 0, 0], "charge": 0}, "method": {"name": "r²SCAN supercell, relaxed in a fixed cell", "program": "dft", "known_error": "In 25 pure metals the vacancy's energy was 0.3 eV from the measured one on average and up to 1.1 eV off; no alloy or metallic compound was checked, and of magnetic compounds only two oxides, whose O vacancies were 0.3 and 0.9 eV too high."}, "notes": ["It is in a supercell of 64 atoms that repeats every 9.8 Å.", "In the compound the chemical potential of Ti is at most its element's, and wherever it is lower, the vacancy costs less by as much.", "An element's sites are numbered in the order in which the structure lists them."], "caution": "The crystal's structure or ground state is in some doubt; see the notes after the results.", "values": {"formation_energy_with_its_atom_put_in_its_element_eV": 3.47, "the_same_with_no_atom_moved_eV": 3.79, "element_as": "ω-Ti (space group P6/mmm, lower in r²SCAN than its usual form)", "change_of_net_moment_muB": 0.0}, "structure": {"cell": {"a": 5.372, "b": 10.419, "c": 4.101}, "sites": [["Ti", "2a", 0, 0, 0], ["Ti", "4h", 0.1595, 0.3562, 0.5], ["Rh", "2c", 0, 0.5, 0], ["Rh", "4g", 0.1065, 0.7649, 0], ["Rh", "4h", 0.1862, 0.107, 0.5]], "relaxed_in": "r²SCAN", "starting_structure": "a measured one from the Crystallography Open Database"}, "ground_state": {"method": "r²SCAN", "program": "dft", "energy_above_hull_meV_per_atom": 0, "magnetic_order": "none"}, "notes_on_the_results": {"notes": ["Of the sites that DFT relaxed, the cheapest is Ti1.", "Relaxing moves the nearest atoms: 8 Rh by 0.06 Å inwards on average.", "A learned potential (PET-OMat) gave DFT its first guesses, and found no other low minimum by pushing the atoms around this vacancy. Also relaxed: Ti2, 0.39 eV higher (its largest move is Rh's 0.09 Å).", "The remaining notes are on the crystal's structure and ground state.", "Learned potentials relaxed some other structures of this formula and put them higher, and DFT didn't calculate them, so one may still be lower."]}, "run_times": {"this_property": ["The learned potential PET-OMat, relaxations of a supercell with a vacancy (63 atoms, 2 defect positions): 25 s on 16 vCPUs (Intel Xeon).", "r²SCAN relaxation in a fixed cell, 3 runs (16 k-points): from 36 s (63 atoms, 5 steps) to 58 s (63 atoms, 4 steps) on 16 vCPUs (AMD EPYC), summing to 2.3 min.", "r²SCAN single point, 8 runs: from 19 s (16 atoms, 720 k-points) to 2.8 min (63 atoms, 180 k-points) on 16 vCPUs (AMD EPYC), summing to 9.8 min.", "r²SCAN single point (16 atoms, 64 k-points): 16 s on 4 vCPUs (AMD EPYC).", "Together these used 3.3 vCPU-hours.", "Its runs, timed or not, include those on the perfect crystal, but not any shared ones behind its element's energy."]}}